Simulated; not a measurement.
{"formula": "Sr2NdTaO6", "space_group": "P2_1/c", "property": "point defect", "of": {"defect": "Ta on Nd's site"}, "method": {"name": "r²SCAN supercell at one k-point, searched from several starting structures in PBEsol, relaxed in VASP, given its energies by single points in our DFT code, corrected for its size, and set against HSE06's band edges", "program": "VASP 6.6.1 for the supercells' structures, with our DFT code for their energies, our DFT code for the band edges and the permittivity, and pydefect 0.10.1 for the correction", "known_error": "This sort of defect wasn't checked systematically, but donors' levels deeper than 0.1 eV were 0.4 eV from measured ones on average, and anion vacancies' 0.6 eV; formation energies were 0.5 eV off for Schottky and Frenkel pairs, nearly all in halides, and a like calculation of neutral oxygen vacancies was 0.8 eV off. All those tests but the oxygen vacancies' had VASP's energies for the supercells, and not our DFT code's. The cells weren't relaxed again in our DFT code, which would usually change the energies only slightly. A capture's relaxation and emission peak are more sensitive to that."}, "notes": ["Charges from +2 to −4 were calculated, in a supercell of 80 atoms whose images lie 11.7 Å apart. There, at one mean-value k-point, away from Γ, VASP relaxed 27 defect structures with PBEsol, and then, with r²SCAN, the best at each charge that the defect held. A relaxation stops, often at its first step in the second functional, once it is predicted to gain under 4 meV more in the first or 8 meV in the second, and that gain is counted. One that runs out of steps may have up to 50 meV left. The size correction (after Kumagai and Oba) uses a static permittivity of 27 to 36 by axis.", "Where Ta has a partly filled d or f shell, its levels are less sure, since r²SCAN misplaces such a shell.", "Each charge's spin was chosen at a k-point that splits degenerate levels, and in PBEsol unless another came close there, so a higher one may be the true one. Only the nearest neighbours are listed, so longer bonds may be left out. In such a compound of Ta, HSE06's gap may be too wide as well as too narrow, and the levels' depths err with it. The edges' error also passes into the formation energies of charged states, and of those with a shallow or localised carrier.", "The remaining notes are on the crystal's structure and ground state.", "Nd is calculated as trivalent, with its 4f electrons held in the core, so their moment and levels are left out. Its PAW file is pslibrary's, regenerated with an added f projector that was set by agreement with VASP.", "The gap in r²SCAN is usually too narrow, but the 4f levels that are left out, above all Pr's and Tb's, can really lie inside a wide gap, and make the real one narrower still.", "The ground state's values with spin–orbit coupling are our DFT code's without it, plus the changes that VASP finds in r²SCAN, since our DFT code can't add it with our PAW files that hold 4f electrons in the core."], "caution": "Some of these results are doubtful; see the notes after them.", "structure": {"cell": {"a": 5.871, "b": 6.015, "c": 10.203, "beta": 124.82}, "sites": [["Sr", "4e", 0.2604, 0.0443, 0.7487], ["Nd", "2a", 0, 0, 0], ["Ta", "2d", 0.5, 0, 0.5], ["O", "4e", 0.1772, 0.0352, 0.2722], ["O", "4e", 0.2735, 0.6863, 0.0469], ["O", "4e", 0.3732, 0.2729, 0.555]], "relaxed_in": "r²SCAN", "starting_structure": "a measured one from the Crystallography Open Database"}, "values": {"host_band_gap_eV": 5.27, "stable_charges": [2, 1, -1], "transition_levels": [{"charges": "+2/+1", "above_valence_band_eV": 4.49, "below_conduction_band_eV": 0.78, "kind": "electron localised at the defect"}, {"charges": "+1/-1", "above_valence_band_eV": null, "below_conduction_band_eV": null}], "formation_energy_with_fermi_level_at_valence_band_top_eV": {"+2": -7.65, "+1": -3.16, "0": 2.06, "-1": 7.02, "-2": 12.59}, "formation_energy_with_fermi_level_in_mid_gap_eV": null, "growth_for_these_energies": {"favours_the_defect": "most", "chemical_potentials_from_elements_at_0_K_eV": {"Ta": 0.0, "Nd": -1.73}, "in_equilibrium_with": ["elemental Ta", "solid Sr₅Ta₄O₁₅ from the Materials Project"]}, "opposite_growth": {"chemical_potentials_from_elements_at_0_K_eV": {"Ta": -9.99, "Nd": -7.39}, "in_equilibrium_with": ["O₂ gas at 1000 K and 1 bar", "solid Nd₂O₃ from the Materials Project", "solid SrO from the Materials Project"], "adds_to_formation_energy_eV": 4.33}, "unpaired_electrons_outside_4f_shells": {"+2": 0, "+1": 1, "-1": 3}, "capture_of_a_carrier": {"charge_before": 1, "captures": "hole", "zero_phonon_line_eV": 4.49, "relaxation_energy_eV": 1.13, "mean_phonon_energy_meV": 73, "huang_rhys_factor": 15.5, "classical_barrier_to_nonradiative_capture_eV": 2.51, "emission_peak_if_radiative_eV": 3.37, "emission_width_at_300_K_eV": 0.72}}, "ground_state": {"method": "r²SCAN", "program": "our DFT code", "energy_above_hull_meV_per_atom": 0, "magnetic_order_without_4f_moments": "none"}, "notes_on_the_results": {"notes": ["Aligned by the mean electrostatic potential, HSE06's valence-band top lies 0.75 eV below r²SCAN's, and its conduction-band bottom 0.28 eV above r²SCAN's, whose gap is 4.25 eV with the supercell's settings. These values leave out spin–orbit coupling, which narrows the ground state's gap by 0.06 eV. The 4f electrons of Nd are held in the core, so any band edge, level or trapping that they would bring is left out. Unless it is said below, a deep level stays put while those edges move, so its depth changes by that edge's shift.", "The formation energies and levels are from single points in our DFT code with r²SCAN, at the same k-point, on the structures that VASP relaxed: the perfect cell's and the defect's at charges of +2, +1, 0, −1, −2, −3 and −4, and also as the trapped electron distorts it. The elements' energies are our DFT code's too, as the chemical potentials are. The structures, the spins, the orbitals that decide which states count and the relaxation that follows a capture are VASP's. So are r²SCAN's own gap and band edges above, and the energy by which the perfect crystal traps a carrier, which therefore compares only roughly with the energies here. Our DFT code holds the 4f electrons of Nd in the core too, with an f projector that was set by agreement with VASP.", "At the level (+2/+1) the electron is localised on a single Ta (one with 6 O neighbours). Its energy is taken from the orbital that it fills, in the distorted cell with that orbital empty, since r²SCAN would spread it out, and moves with the conduction-band bottom from r²SCAN to HSE06. The level (+1/−1) isn't settled, since if the localised electron comes out too deep, it comes out too near the conduction band. The crossing (+2/−1) doesn't depend on that, and lies 4.89 eV above the valence-band top.", "At a charge of +2, it has 6 O at 2.00 to 2.06 Å, where Nd had 6 O at 2.35 Å. At a charge of −1, with three unpaired electrons and 53% of the atoms' spin on one Ta, it has 6 O at 2.14 to 2.19 Å, where Nd had 6 O at 2.35 Å. At a charge of +1 the defect has the localised electron. 68% of its orbital is on one Ta. The Ta's 6 bonds to O, of 2.00 to 2.06 Å, change by between −0.03 and +0.12 Å.", "At a charge of +1 the defect can capture a hole from the valence-band top, which frees 4.49 eV. The atoms then move, by 2.1 amu^½ Å in mass-weighted distance, and give 1.13 eV to phonons, so the emission peaks at 3.37 eV. Of that relaxation, 0.49 eV is the correction for the cell's size, mostly for the ions' polarisation beyond it. The motion and its forces are only those within the cell. By the forces that set off that motion, the phonons' mean energy is 73 meV, and so the Huang–Rhys factor is 16. That makes the band 0.67 eV wide at half its height in the cold, and 0.72 eV at 300 K. The two states' parabolas cross 2.5 eV up, which is the classical barrier to capture without light. Any error in HSE06's gap passes into these energies. Stiff modes rule the phonons' mean energy, so the Huang–Rhys factor is a lower bound. This isn't the light of a transition within Ta's own d or f shells, which wasn't calculated. The hole is taken from its band's edge, though by this method it first traps itself in this crystal, by 0.74 eV, which would lower the zero-phonon line by as much. In our tests in GaN, this method's emission peaks were 0.15 to 0.9 eV too low.", "These numbers aren't settled, and are only for information. Counted from the valence-band top, the runs put the level (+1/−1) at 5.09 eV.", "O₂ is taken as no richer than at 1000 K and 1 bar, and all else is at 0 K. With the Fermi level less than 3.83 eV above the valence-band top its energy is below zero, so it would form until it had pushed the Fermi level back.", "At one or more charges, the potentials at the distant atoms, on which the correction for the supercell's size is aligned, disagree among themselves. So that correction is unusually uncertain there, and the values that it's likeliest to spoil aren't given."]}, "run_times": {"this_property": ["Our DFT code, r²SCAN single point (20 atoms, 36 k-points): 9 s on 4 vCPUs (Intel Xeon 6975P-C).", "Our DFT code, HSE06 single point with band energies (20 atoms, 24 k-points, bands at 4 k-points): 97 s on 16 vCPUs (AMD EPYC).", "Our DFT code, r²SCAN single point with band energies (20 atoms, 64 k-points, bands at 4 k-points): 29 s on 4 vCPUs (AMD EPYC).", "Our DFT code, r²SCAN DFPT Γ-point phonons, permittivity and Born charges with their ground state (20 atoms, 36 k-points, 144-point k-mesh for the field's response in a reduced basis): 9.6 min on 16 vCPUs (AMD EPYC).", "pydefect, finite-size charge corrections, 34 runs: 2 to 4 s each on 4 vCPUs, summing to 83 s.", "Our DFT code, r²SCAN single point, 9 runs (80 atoms, 1 k-point): from 11 s to 53 s (spin-polarised, charged cell) on 16 vCPUs (Intel Xeon), summing to 5.0 min.", "Our DFT code, r²SCAN single point with band energies (20 atoms, 64 k-points, bands at 14 k-points): 15 s on 16 vCPUs (Intel Xeon).", "Its runs, timed or not, include those on the perfect crystal, and any on an element, but not those behind its hull of competing phases."]}}